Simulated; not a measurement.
{"formula": "Ni9GaSn2", "space_group": "P4/mmm", "property": "plasma frequency and Fermi velocity", "method": {"name": "r²SCAN", "program": "The DFT code and BoltzTraP2 26.3.1", "known_error": "In our tests on 28 metals, its plasma frequencies missed the measured ones by 13% in the median and were mostly too high, most of all in the magnets Fe and FeSn, at 1.7 and 2.6 times the measured."}, "notes": ["BoltzTraP2 interpolated the bands from 3294 irreducible k-points. The sums over the Fermi surface are at 300 K, without spin–orbit coupling. The plasma frequency is Drude's, unscreened. All electrons are taken to have one mean free path λ, which isn't calculated. Correlations that make electrons heavier are left out.", "These are the figures of the magnetic order that is given, and can change much with that order.", "The remaining notes are on the crystal's structure and ground state.", "r²SCAN can give a metal moments that are too large, or that the real one lacks, and can choose the wrong order."], "caution": "The crystal's structure or ground state is in some doubt; see the notes after the results.", "structure": {"cell": {"a": 3.653, "c": 10.851}, "sites": [["Ni", "1a", 0, 0, 0], ["Ni", "2e", 0, 0.5, 0.5], ["Ni", "2g", 0, 0, 0.3288], ["Ni", "4i", 0, 0.5, 0.1551], ["Ga", "1c", 0.5, 0.5, 0], ["Sn", "2h", 0.5, 0.5, 0.3279]], "relaxed_in": "r²SCAN", "starting_structure": "a calculated one from the Alexandria database"}, "values": {"plasma_frequency_eV": 1.84, "rms_fermi_velocity_1e5_m_per_s": 1.78, "resistivity_times_mean_free_path_1e-16_ohm_m2": 30.6, "lowest_plasma_frequency_eV": 1.41, "highest_plasma_frequency_eV": 2.02, "resistivity_times_mean_free_path_along_best_axis_1e-16_ohm_m2": 25.0, "resistivity_times_mean_free_path_along_worst_axis_1e-16_ohm_m2": 56.0}, "ground_state": {"method": "r²SCAN", "program": "dft", "energy_above_hull_meV_per_atom": 9, "magnetic_order": "antiferromagnetic", "kind_of_order_is_decided_in_this_method": false}, "notes_on_the_results": {"notes": ["The plasma frequency is 2.02 eV in the ab plane and 1.41 along c, with a root mean square of 1.84. On their own k-mesh, these sums have 0.49 states per eV and atom at the Fermi level.", "The resistivity times λ is 25.0 × 10⁻¹⁶ Ω m² in the ab plane and 56.0 along c, with a harmonic mean of 30.6.", "The remaining notes are on the crystal's structure and ground state.", "The magnetic order is undecided, since the lowest states are too close to rank with confidence."]}, "run_times": {"this_property": ["r²SCAN single point with band energies, 38 runs (24 atoms, 392 k-points, spin-polarised): from 52 s (bands at 45 k-points) to 2.2 min (bands at 160 k-points) on 16 vCPUs (AMD EPYC), summing to 68 min.", "BoltzTraP2, band interpolation and Boltzmann transport, 5 runs (24 atoms, 44 bands): from 7 s (45 irreducible k-points) to 32 s (1,197 irreducible k-points) on 4 vCPUs (AMD EPYC), summing to 71 s.", "BoltzTraP2, band interpolation and Boltzmann transport (24 atoms, 44 bands, 3,294 irreducible k-points): 94 s on 32 vCPUs (AMD EPYC).", "Together these used 19 vCPU-hours."]}}